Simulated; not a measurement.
{"formula": "La4PTe2Se", "space_group": "P2/m", "property": "relaxed structure and formation energy", "method": {"name": "r²SCAN+rVV10", "program": "dft", "known_error": "On compounds with a large volume per atom in our tests, it missed measured formation enthalpies by 0.06 eV per atom and volumes by 1.7% on average. Its competing phases and elements may have used any of our builds. Put on one zero, their energies agreed within 0.13 meV per atom in nine of ten, but about one magnetic run in fifty ended in another state."}, "notes": ["A learned potential took the relaxation's first steps, and DFT finished it. No distortion of lower symmetry was looked for, except any that an order of spins or orbitals brings, so the crystal may be unstable against one.", "The values with spin–orbit coupling rest on a further run, with no atom moved. All the others leave it out.", "The hull is built from a list of measured and predicted phases of these elements, in the same method. Most of those were relaxed by a learned potential and then loosely by DFT, which in a few left the potential's cell as it was.", "The states at the Fermi level are averaged over about 0.1 eV.", "A label such as La1 counts that element's sites, in the structure's order.", "Our list of phases has no other structure of this formula, so none was compared."], "structure": {"cell": {"a": 7.608, "b": 4.37, "c": 7.803, "beta": 108.74}, "sites": [["La", "2m", 0.2496, 0, 0.7792], ["La", "2n", 0.2299, 0.5, 0.2166], ["P", "1a", 0, 0, 0], ["Te", "1f", 0, 0.5, 0.5], ["Te", "1g", 0.5, 0, 0.5], ["Se", "1e", 0.5, 0.5, 0]], "relaxed_in": "r²SCAN+rVV10", "before_relaxation": {"source": "a calculated one from the Alexandria database", "space_group": "P2/m", "cell": {"a": 7.615, "b": 4.383, "c": 7.834, "beta": 108.77}, "sites": [["La", "2m", 0.2501, 0, 0.7797], ["La", "2n", 0.2298, 0.5, 0.2165], ["P", "1a", 0, 0, 0], ["Te", "1f", 0, 0.5, 0.5], ["Te", "1g", 0.5, 0, 0.5], ["Se", "1e", 0.5, 0.5, 0]]}}, "values": {"formation_energy_eV_per_atom": -1.999, "energy_above_hull_meV_per_atom": 0, "cohesive_energy_eV_per_atom": 5.52, "band_gap_eV": 0.0, "states_at_fermi_level_per_eV_per_atom": 0.45, "unenhanced_sommerfeld_coefficient_mJ_per_K2_per_mol_of_atoms": 1.05, "density_g_per_cm3": 6.22, "volume_Å3_per_atom": 30.71, "magnetic_order": "none", "formation_energy_with_spin_orbit_eV_per_atom": -1.996, "band_gap_with_spin_orbit_eV": 0.0, "states_at_fermi_level_with_spin_orbit_per_eV_per_atom": 0.45, "dimensions_of_bonding": 3, "is_polar": false, "nearest_neighbours_Å": {"La–P": 2.95, "La–Se": 3.04, "La–Te": 3.23}, "neighbours": {"La1": "1 P at 2.95 Å, 2 Se at 3.04 Å and 3 Te (2 at 3.24 and 1 at 3.32 Å) [LaPSe₂Te₃ octahedron, angles 84 to 94°]", "La2": "2 P at 2.96 Å, 1 Se at 3.05 Å, 3 Te (1 at 3.23 and 2 at 3.31 Å) and 3 La (1 at 4.01 and 2 at 4.10 Å) [LaP₂SeTe₃ octahedron, angles 83 to 95°]", "P": "6 La (2 at 2.95 and 4 at 2.96 Å)", "Te1": "6 La (2 at 3.23 and 4 at 3.24 Å)", "Te2": "6 La (4 at 3.31 and 2 at 3.32 Å)", "Se": "6 La (4 at 3.04 and 2 at 3.05 Å)"}, "lowest_mixture_of_other_formulas": [{"formula": "La6PTe5", "space_group": "C2/m", "share_of_atoms": 0.562, "formation_energy_eV_per_atom": -1.871, "structure_is_from": "Alexandria"}, {"formula": "La3PSe2", "space_group": "C2/m", "share_of_atoms": 0.375, "formation_energy_eV_per_atom": -2.187, "structure_is_by_analogy": true}, {"formula": "La2PTe", "space_group": "R-3m", "share_of_atoms": 0.062, "formation_energy_eV_per_atom": -1.913, "structure_is_from": "Alexandria"}], "energy_above_that_mixture_meV_per_atom": -7}, "notes_on_the_results": {"notes": ["Through its 1 P, 3 Te and 2 Se, La1 shares edges with 12 La, and corners with 6 La (La–P/Se/Te–La 180°). Through its 2 P, 3 Te and 1 Se, La2 shares edges with 12 La, and corners with 6 La (La–P/Se/Te–La 180°).", "The formation energy is relative to double hcp La, black P (measured enthalpies usually start from red P or else from white P, which lies higher), trigonal Te and trigonal Se.", "No lower state came from starting with parallel spins."]}, "run_times": {"relaxation_and_ground_state": ["The learned potential PET-MAD, first guess at the structure, which DFT may not use (8 atoms): 15 s on 4 vCPUs (AMD EPYC).", "r²SCAN+rVV10 single point, 2 runs (8 atoms): 17 s (140 k-points, light settings) and 21 s (36 k-points, spin-polarised) on 4 vCPUs (AMD EPYC).", "r²SCAN+rVV10 single point, 3 runs (8 atoms): from 9 s (140 k-points, spin-polarised, light settings) to 13 s (384 k-points) on 16 vCPUs (AMD EPYC), summing to 32 s.", "r²SCAN+rVV10 relaxation (8 atoms, 144 k-points, 4 steps): 14 s on 16 vCPUs (AMD EPYC).", "r²SCAN+rVV10 single point with band energies (8 atoms, 200 k-points, bands at 269 k-points): 17 s on 16 vCPUs (AMD EPYC).", "r²SCAN+rVV10 single point with density of states (8 atoms, 80 k-points, 640-point k-mesh for the density of states): 15 s on 16 vCPUs (AMD EPYC).", "r²SCAN+rVV10+SOC single point with density of states (8 atoms, 80 k-points, 640-point k-mesh for the density of states): 55 s on 16 vCPUs (AMD EPYC).", "Together these used 39 vCPU-minutes."]}}